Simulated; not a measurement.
{"formula": "Y2ScInS6", "space_group": "R3", "property": "point defect", "of": {"defect": "In on Y's site", "site": ["Y", "3a", 0, 0, 0.4954]}, "method": {"name": "r²SCAN supercell at one k-point, searched from several starting structures in PBEsol, corrected for its size, and set against HSE06's band edges", "program": "VASP 6.6.1, with our DFT code for the band edges and the permittivity, and pydefect 0.10.1 for the correction"}, "notes": ["The remaining notes are on the crystal's structure and ground state.", "The gap in r²SCAN is typically 20 to 30% too narrow, by our tests."], "caution": "Some of these results are doubtful; see the notes after them.", "structure": {"cell": {"a": 6.731, "c": 17.961}, "sites": [["Y", "3a", 0, 0, 0], ["Y", "3a", 0, 0, 0.4954], ["Sc", "3a", 0, 0, 0.6978], ["In", "3a", 0, 0, 0.2024], ["S", "9b", 0.0415, 0.348, 0.7683], ["S", "9b", 0.0427, 0.684, 0.2684]], "relaxed_in": "r²SCAN", "starting_structure": "a calculated one from the Alexandria database"}, "values": {"host_band_gap_eV": 2.65, "stable_charges": [2, 0], "transition_levels": [{"charges": "+2/0", "above_valence_band_eV": 0.38, "below_conduction_band_eV": 2.27}], "formation_energy_with_fermi_level_at_valence_band_top_eV": {"+2": -0.69, "0": 0.06}, "formation_energy_with_fermi_level_in_mid_gap_eV": 0.06, "growth_for_these_energies": {"favours_the_defect": "most", "chemical_potentials_from_elements_at_0_K_eV": {"In": -1.92, "Y": -6.02}, "in_equilibrium_with": ["the phases into which the crystal would decompose, in its place", "solid In₂S₃ from the Materials Project", "solid Y₂S₃ (structure by analogy)"]}}, "ground_state": {"method": "r²SCAN", "program": "our DFT code", "energy_above_hull_meV_per_atom": 52, "magnetic_order": "none"}, "notes_on_the_results": {"notes": ["Charges from +2 to −2 were calculated, in a supercell of 50 atoms whose images lie 9.8 Å apart. There, at one mean-value k-point, away from Γ, VASP relaxed 18 defect structures with PBEsol, and then, with r²SCAN, the best at each charge that the defect held. A relaxation stops, often at its first step in the second functional, once it is predicted to gain under 4 meV more in the first or 8 meV in the second, and that gain is counted. One that runs out of steps may have up to 50 meV left. The size correction (after Kumagai and Oba) uses a static permittivity of 18 to 20 by axis. Of two sites it is on the one that is lowest at a charge of 0, by 0.15 eV in PBEsol. Its other charges were started only there, and on another site its levels may differ.", "Aligned by the mean electrostatic potential, HSE06's valence-band top lies 0.36 eV below r²SCAN's, and its conduction-band bottom 0.22 eV above r²SCAN's, whose gap is 2.06 eV with the supercell's settings. Unless it is said below, a deep level stays put while those edges move, so its depth changes by that edge's shift.", "The level (+2/0) takes more than one electron at once (negative U), and there the charge +1 lies 0.18 eV higher with its hole self-trapped (and its self-interaction taken out).", "At a charge of 0, it has 6 S at 2.60 to 2.72 Å, where Y had 6 S at 2.70 to 2.78 Å. At a charge of +2, it has 5 S at 2.44 to 2.81 Å, where Y had 6 S at 2.70 to 2.78 Å (of which 1 S is now 3.03 Å away), and lies 0.4 Å off the site, and one S atom has moved 1.2 Å off its site, and two S have formed a bond of 2.10 Å.", "These energies put the crystal 52 meV per atom above its competing phases of other formulas, so it is taken as level with them, which narrows the chemical potentials' range or fixes them.", "The following capture's numbers are only for information, and aren't settled, since one of its two states is never stable. At a charge of +1 the defect can capture an electron from the conduction-band bottom, which frees 2.46 eV. The atoms then move, by 5.0 amu^½ Å in mass-weighted distance, and give 0.96 eV to phonons, so the emission peaks at 1.50 eV. Of that relaxation, 0.17 eV is the correction for the cell's size, mostly for the ions' polarisation beyond it. The motion and its forces are only those within the cell. By the forces that set off that motion, the phonons' mean energy is 23 meV, and so the Huang–Rhys factor is 41. That makes the band 0.35 eV wide at half its height in the cold, and 0.54 eV at 300 K. The two states' parabolas cross 0.58 eV up, which is the classical barrier to capture without light. Any error in HSE06's gap passes into these energies. This capture is at the level (+1/0), 0.19 eV above the valence-band top and 2.46 eV below the conduction-band bottom. That isn't among the levels above, since the state at a charge of +1 misses being stable by 0.18 eV where it comes nearest. In that state the hole traps itself. It is shared by two S, which close from 3.71 to 3.07 Å and hold 42% and 31% of its orbital.", "With the Fermi level at the valence-band top, the formation energy is −0.13 eV at a charge of +1. By these runs that charge is never stable.", "With the Fermi level less than 0.35 eV above the valence-band top its energy is below zero, so it would form until it had pushed the Fermi level back. No growth is in equilibrium with so unstable a crystal. Its own atoms' chemical potentials are on average 0.05 eV higher than those that are used, and one element's may be many times that, which would shift the formation energies, but not the levels.", "By this method, but for the move of the valence-band top to HSE06's, the last hole at a charge of +2 is bound hardly more deeply, if at all, than one that traps itself in the perfect crystal, which gains 0.15 eV with its self-interaction avoided. So it may belong or pass to the host, and that charge may not be stable. An electron that might trap itself beside it wasn't sought. This In has no valence electron left to give once the defect's charge is 0, so at +2 the further holes are on the host's atoms. Only the nearest neighbours are listed, so longer bonds may be left out. HSE06 often makes so wide a gap too narrow, by a few tenths of an eV or, in the widest, by over 2 eV, so levels may lie further from one edge or both than is given, and one just inside the true gap may be missed. The edges' error also passes into the formation energies of charged states, and of those with a shallow or localised carrier."], "on_the_method": {"known_error": "This sort of defect wasn't checked systematically, but donors' levels deeper than 0.1 eV were 0.4 eV from measured ones on average, and anion vacancies' 0.6 eV; formation energies were 0.5 eV off for Schottky and Frenkel pairs, nearly all in halides, and a like calculation of neutral oxygen vacancies was 0.8 eV off."}}, "run_times": {"this_property": ["Our DFT code, r²SCAN single point (10 atoms, 50 k-points): 8 s on 4 vCPUs (Intel Xeon).", "Our DFT code, HSE06 single point with band energies (10 atoms, 50 k-points, bands at 2 k-points): 43 s on 16 vCPUs (AMD EPYC).", "Our DFT code, r²SCAN single point with band energies (10 atoms, 98 k-points, bands at 4 k-points): 13 s on 4 vCPUs (Intel Xeon).", "Our DFT code, r²SCAN DFPT Γ-point phonons, permittivity and Born charges with their ground state (10 atoms, 4×4×4 k-mesh, further k-points of its own for the field's response): 39 s on 16 vCPUs (Intel Xeon).", "pydefect, finite-size charge corrections, 20 runs: 2 to 5 s each on 4 vCPUs (AMD EPYC), summing to 55 s.", "Its runs, timed or not, include those on the perfect crystal, and any on an element, but not those behind its hull of competing phases."]}}